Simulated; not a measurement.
{"formula": "C24H26Cl2N4O12", "space_group": "P2/c", "property": "Bader charges", "method": {"name": "r²SCAN+rVV10, with Bader's analysis of the density", "program": "our DFT code", "known_error": "In our tests on over 100 crystals, our DFT code's and VASP's mean charges of an element differed by 0.01 e in the median, and by about 0.3 e at most, in perchlorates, where our DFT code's match a calculation with all the electrons."}, "notes": ["Sites are numbered by element in the order of the structure's list, and are given only where an element's atoms differ by 0.05 e or more.", "A Bader charge is not an oxidation state: in a salt it's usually smaller, and in an alloy it also counts how the atoms share the space.", "Our own script averages the atoms' charges, and gives any maximum of the density on a bond between two like atoms of a non-metal or metalloid to those atoms.", "The remaining notes are on the crystal's structure and ground state.", "The gap in r²SCAN+rVV10 is typically 20 to 30% too narrow, by our tests."], "structure": {"cell": {"a": 10.129, "b": 6.307, "c": 10.966, "beta": 113.84}, "sites": [["C", "4g", 0.0193, 0.2785, 0.4095], ["C", "4g", 0.0705, 0.3823, 0.8086], ["C", "4g", 0.1138, 0.4604, 0.4081], ["C", "4g", 0.1628, 0.211, 0.823], ["C", "4g", 0.2488, 0.4739, 0.5111], ["C", "4g", 0.2951, 0.2038, 0.9298], ["H", "2a", 0, 0, 0], ["H", "4g", 0.1341, 0.0843, 0.7501], ["H", "4g", 0.2911, 0.3544, 0.5883], ["H", "4g", 0.2965, 0.2663, 0.2731], ["H", "4g", 0.3701, 0.074, 0.9467], ["H", "4g", 0.4154, 0.098, 0.2923], ["H", "4g", 0.4389, 0.3528, 0.0943], ["O", "4g", 0.0819, 0.1381, 0.499], ["O", "4g", 0.1087, 0.2741, 0.1698], ["O", "4g", 0.3959, 0.2302, 0.3296], ["N", "4g", 0.3356, 0.3623, 0.0185], ["Cl", "2f", 0.5, 0.8186, 0.25]], "relaxed_in": "r²SCAN+rVV10", "starting_structure": "a measured one from the Crystallography Open Database"}, "values": {"mean_charges_e": {"C": 0.48, "H": 0.41, "O": -1.26, "N": -1.38, "Cl": -0.76}, "charges_of_unlike_sites_e": {"C1": 1.76, "C2": 0.01, "C3": 0.05, "C4": 0.04, "C5": 0.51, "C6": 0.52, "H1": 0.66, "H2": 0.14, "H3": 0.21, "H4": 0.64, "H5": 0.17, "H6": 0.6, "H7": 0.56}, "mean_basin_volumes_Å3": {"C": 8.8, "H": 3.4, "O": 17.5, "N": 14.2, "Cl": 36.6}}, "ground_state": {"method": "r²SCAN+rVV10", "program": "our DFT code", "energy_above_hull_meV_per_atom": 183, "magnetic_order": "none"}, "notes_on_the_results": {"notes": ["The remaining notes are on the crystal's structure and ground state.", "Its volume ends 7% smaller and its cell's c ends 6% shorter than in the measured structure from which it began. The calculation leaves out thermal and zero-point expansion."]}, "run_times": {"this_property": ["Our DFT code, r²SCAN+rVV10 single point with Bader charges (68 atoms, 60 k-points): 33 s on 16 vCPUs (AMD EPYC)."]}}